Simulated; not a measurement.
{"fragment": "Ni(CH3N(CH3)CH2CHN(CH3)CH3)", "formula": "NiC6H15N2", "face": "δ-Ni₂Si(100)", "about": "Part of a network of reactions for the thermal atomic layer deposition of Ni2Si on itself. The slab was cut from the crystal at rev-vdW-DF2's lattice (a = 5.016, b = 3.715, c = 7.040 Å), and is 6.9 Å thick, with its lowest 44% of atoms held and Ni outermost. In rev-vdW-DF2 it had the lowest surface energy, by only 1 to 3%, of 57 endings of 9 low-index faces that aren't polar, each in its smallest cell, at chemical potentials midway between those of the film's equilibria with its two neighbouring solids. In rev-vdW-DF2's tests of this slab with Cl, CO and an adatom, a finer k-mesh than the energies' moved an energy of adsorption by up to 0.007 eV (0.5%), a wider cell (where the site was the same) by 0.009 eV (0.7%), and more held layers by 0.07 eV (5.0%), where the percentages are of those energies' mean size. The film is taken to be this form of the crystal, though it may grow in another, or be amorphous.", "method": "Plane-wave PAW DFT. rev-vdW-DF2 made the structures and vibrations, from starts that learned potentials proposed, and r²SCAN+rVV10, optB88-vdW and RPBE are single points on those structures. optB88-vdW is close kin to rev-vdW-DF2, so their agreement shows little, and RPBE has no dispersion, so it binds large fragments too weakly. A star marks what is adsorbed. Each fragment is alone in its cell on a clean face, where a film that grows is crowded and rough. Energies are electronic, with no zero-point energy unless they say so. The slab is Ni48Si24, with its lowest 32 atoms held, in a cell of 1.05 nm² by 25 Å, with a dipole correction. Its k-mesh is 2×2 shifted for structures and 3×3 for energies, which are extrapolated from a Gaussian smearing of 0.2 eV. Each energy had a search for lower electronic states. rev-vdW-DF2's also tested for a magnet, and the other methods have spin only where it found one. Free molecules and solids were relaxed in rev-vdW-DF2 too, in cells and meshes of their own, and each method has one cutoff for them and the slab. Atoms count as bonded within 1.22 times the sum of their covalent radii plus 0.1 Å, and hollows of different stacking aren't told apart. Wavenumbers are with the slab held still, so by the reduced mass the stretch of a bond to one of its atoms is too low, by up to about half where that atom is much the lighter.", "search": "The learned potential PET-MAD relaxed 112 starts, which were made by docking it at random sites. It then tried 96 changes to the lowest. Another learned potential relaxed 144 more starts. DFT relaxed 5 of the proposed structures.", "known_errors": ["Against 9 binding energies of H, O and small molecules on Ru, Rh and Ir, derived from measurements, the mean absolute error was 0.33 eV (29% of the mean size) in rev-vdW-DF2, 0.49 (43%) in r²SCAN+rVV10, 0.33 (29%) in optB88-vdW and 0.29 (25%) in RPBE. In rev-vdW-DF2, all of them were too strong. RPBE's error is mostly that of NH₃ and two alkanes, which it binds too weakly or not at all. In rev-vdW-DF2, 7 differences between them of over 0.2 eV (0.61 on average) were 25% off, and 100% had the right sign. So rev-vdW-DF2 missed our pass mark (0.2 eV and 25%, with differences under 50% off and 85% right in sign). Trends between faces are barely tested. No measured case had a halogen, a precursor or a large ligand, or was on Mo or a compound.", "In all 26 whole reactions that were checked against tabulated enthalpies (of metal halides, carbonyls and RuO₄), all four methods put the way from the gaseous precursor to the film too far uphill, by a mean 1.6 to 1.9 eV a molecule (47% to 57% of the mean size). Their spread doesn't show this error, and how it's shared among the steps is unknown.", "A random 75 early fragments were searched again, about three times as hard and from another seed. In rev-vdW-DF2 that found a state over 0.1 eV lower (3% of a mean formation energy) in 6 of them, by at most 0.8 eV. The larger ones among them had had about 50 to 65 starts on PET-MAD, where later ones have 112."], "formation_energy_eV": {"reaction": "Ni(solid) + 6 CH4(g) + 2 NH3(g) → Ni(CH3N(CH3)CH2CHN(CH3)CH3)* + 7.5 H2(g)", "rev-vdW-DF2": 3.88, "r²SCAN+rVV10": 4.42, "optB88-vdW": 3.79, "RPBE": 6.89, "range": "3.10 eV, 65% of their mean size (0.63 eV without RPBE)", "signs": "agree"}, "in_rev-vdW-DF2": {"bonded": "Ni to 4 Ni and 3 Si; N to 1 Ni", "bonds_to_the_slab_Å": {"Ni1–Si(s)": [2.33, 2.36, 2.83], "Ni1–Ni(s)": [2.45, 2.61, 2.61, 2.75], "N16–Ni(s)": [2.06]}, "own_bonds_Å": {"Ni1–N6": 1.98, "C2–N6": 1.47, "N6–C7": 1.47, "Ni1–C11": 1.94, "N6–C11": 1.43, "C11–C13": 1.51, "C13–N16": 1.49, "N16–C17": 1.48, "N16–C21": 1.49}, "bader_charge_e": 0.21, "bader_charges_e": {"Ni1": 0.11, "C2": 0.31, "N6": -0.99, "C7": 0.31, "C11": 0.21, "C13": 0.31, "N16": -0.91, "C17": 0.29, "C21": 0.29}, "work_function_eV": {"clean": 4.95, "with_it": 3.14}, "d_band_centre_of_the_bonded_atoms_when_clean_eV": -1.64, "largest_move_of_a_slab_atom_Å": 0.17, "wavenumbers_cm-1": "56 60 74 120 141 147 161 187 192 205 221 251 263 287 299 323 329 347 428 442 455 491 503 521 806 836 853 934 984 1000 1007 1034 1077 1082 1107 1125 1140 1151 1187 1217 1260 1282 1322 1373 1384 1390 1398 1411 1416 1419 1422 1428 1432 1438 1444 1447 1450 2792 2872 2879 2897 2901 2938 2984 2997 3000 3002 3022 3033 3033 3041 3042", "poses_and_their_eV_above_it_on_the_structures_mesh": [["Ni to 4 Ni and 3 Si; N to 1 Ni", 0.0], ["Ni to 4 Ni and 2 Si; N to 1 Ni", 0.1], ["Ni to 3 Ni and 3 Si; N to 1 Ni", 0.19], ["Ni to 4 Ni and 3 Si; N to 1 Ni", 0.34], ["Ni to 3 Ni and 2 Si; C to 1 Ni; N to 1 Ni", 0.49]], "structure_Å": "Ni1 0.00 0.00 0.47; C2 -1.21 -0.96 2.96; H3 -0.84 -1.90 2.53; H4 -1.09 -0.97 4.06; H5 -2.28 -0.86 2.70; N6 -0.47 0.17 2.39; C7 -0.97 1.46 2.89; H8 -0.49 2.30 2.36; H9 -2.05 1.51 2.68; H10 -0.80 1.54 3.98; C11 0.93 -0.04 2.18; H12 1.22 -1.05 2.49; C13 1.89 1.05 2.59; H14 1.57 2.03 2.19; H15 1.90 1.12 3.70; N16 3.29 0.85 2.14; C17 3.82 -0.44 2.62; H18 3.70 -0.52 3.72; H19 3.31 -1.28 2.13; H20 4.89 -0.51 2.36; C21 4.10 1.94 2.74; H22 3.71 2.92 2.42; H23 4.07 1.88 3.85; H24 5.14 1.85 2.39; Ni(s) -0.26 -0.24 -1.95; Ni(s) 1.43 1.53 -1.32; Si(s) -1.85 -1.93 -0.47; Si(s) -0.77 1.95 -0.62; Si(s) 1.95 -0.63 -0.63; Ni(s) -2.33 0.26 -0.66; Ni(s) 0.35 -2.31 -0.68; Ni(s) 3.49 0.99 0.09"}, "run_times": ["a search for a fragment's poses with the learned potential PET-MAD (96 atoms): 858 s on 16 vCPUs (Intel Xeon).", "relaxations with a learned potential, and not DFT (96 atoms): 39 s on one shared H100.", "rev-vdW-DF2 relaxation of a slab, 6 runs (72 to 96 atoms): 23 to 188 s each on 16 vCPUs (AMD EPYC, Intel Xeon).", "rev-vdW-DF2 single point on a slab, with a search for lower electronic states, 3 runs (72 to 96 atoms): 17 to 593 s each on 16 vCPUs (AMD EPYC).", "r²SCAN+rVV10 single point on a slab, with a search for lower electronic states, 2 runs (72 to 96 atoms): 100 to 193 s each on 16 vCPUs (AMD EPYC).", "optB88-vdW single point on a slab, with a search for lower electronic states, 2 runs (72 to 96 atoms): 37 to 62 s each on 16 vCPUs (AMD EPYC).", "RPBE single point on a slab, with a search for lower electronic states, 2 runs (72 to 96 atoms): 30 to 39 s each on 16 vCPUs (AMD EPYC).", "rev-vdW-DF2 force constants of an adsorbate by finite differences in the DFT code, 4 runs (96 atoms): 504 to 1,013 s each on 16 vCPUs (AMD EPYC, Intel Xeon)."]}